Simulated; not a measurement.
{"formula": "Y2HfAlN", "space_group": "P4/mmm", "property": "optical response and colour of a metal", "method": {"name": "r²SCAN", "program": "dft", "known_error": "In our tests on 21 metals, its reflectance near 633 nm missed the measured one by 4 percentage points in the median, but by 19 to 28 in copper, TiN and AuAl₂, and in an earlier test by 38 in VN."}, "notes": ["The spectrum is that of independent particles, without local fields or spin–orbit coupling. The free electrons' damping isn't calculated, but taken as 0.1 eV. The transitions between bands are smeared by 0.1 eV, and their lifetimes, which would smooth peaks and dips, are left out.", "A reflectance is a flat surface's at normal incidence, and the colour is that of its mirror reflection in daylight. They and ε are means over polarisations. The film is free-standing and has that mean ε, and the sunlight is AM1.5G. The sphere is far smaller than the wavelength, and a value for a range is a mean over photon energy.", "The lowest plasmon is taken as the first energy at which ε₁ rises through zero with an ε₂ under 2, or under 5 if that zero is sharp. The strongest peak of energy loss can lie far higher."], "structure": {"cell": {"a": 4.787, "c": 4.373}, "sites": [["Y", "2e", 0, 0.5, 0.5], ["Hf", "1a", 0, 0, 0], ["Al", "1c", 0.5, 0.5, 0], ["N", "1b", 0, 0, 0.5]], "relaxed_in": "r²SCAN", "starting_structure": "a calculated one from the Alexandria database"}, "values": {"unscreened_plasma_energy_of_free_electrons_eV": 4.0, "least_unscreened_plasma_energy_over_polarisations_eV": 3.64, "polarisation_of_plasmon_and_onset": "across c", "lowest_plasmon_eV": 0.85, "interband_onset_eV": null, "width_of_clear_window_above_plasmon_eV": 0.0, "reflectance_percent": {"450 nm": 54, "550 nm": 52, "633 nm": 54, "650 nm": 54}, "permittivity_at_633_nm": {"ε1": 5.5, "ε2": 25}, "interband_ε2": {"0.5 eV": 0.6, "0.75 eV": 1.1, "1 eV": 5.7, "1.25 eV": 12, "1.5 eV": 20, "2 eV": 23, "3 eV": 12, "5 eV": 6.6}, "colour_CIELAB": {"L*": 78, "a*": -1, "b*": -2, "C*": 2}, "sunlight_absorbed_by_an_opaque_piece_percent": 49, "daylight_through_a_10_nm_film_percent": 19, "width_of_hyperbolic_range_eV": 0.0, "absorption_of_a_small_sphere_in_water_um2_per_um3": {"400 to 700 nm": 14, "700 to 1350 nm": 3.6}, "mean_interband_ε2_from_800_to_2500_nm": 7.6}, "ground_state": {"method": "r²SCAN", "program": "dft", "energy_above_hull_meV_per_atom": 115, "magnetic_order": "none"}, "notes_on_the_results": {"notes": ["The free electrons' plasma energy is 4.00 eV (4.2 across c and 3.6 along c). The plasmon is given for light polarised across c, where the crystal conducts best. With the transitions between bands, the lowest plasmon lies at 0.85 eV, where that polarisation's ε₁ rises through zero and ε₂, with the free electrons' part, is 4.4. With such a loss a zero counts only if its width is under a fifth of its energy, and this one's width is 0.11 eV, which depends on the assumed damping. By axis, the lowest plasmons are: 0.85 eV across c and 0.73 eV along c.", "Up to 8 eV, the mean ε₂ of the transitions between bands has local peaks of 26 at 1.9 eV, 26 at 2.4 eV and 5.5 at 6.4 eV. For light polarised across c, the ε₂ of the transitions between bands is already over 1 at 0.3 eV, the lowest energy that is looked at, so no onset is given. But it falls under 1 higher up. Counting only energies below 5 eV, it stays there longest from 0.45 eV, and that stretch ends at 0.76 eV. It is over 1 at the plasmon, so no clear window, in which it would stay under 1, opens there.", "Between 0.5 and 5 eV, a small sphere of it in water absorbs with its most prominent peak at 0.81 eV, where its cross-section for each volume is 14 μm² per μm³ and ε is −3.5 + 4.4i for the polarisation that absorbs most. By 5 eV that cross-section has risen further, to 78. The sphere's plasmon needs ε₁ near −3.5 and a small ε₂.", "From 5.69 eV to 6.50 eV, ε₁ is negative for one polarisation and positive for another, and that is the widest of several such stretches. But to count as hyperbolic it has to be larger in size than ε₂ in both, and no such range is 0.05 eV wide. Within that stretch it comes nearest at 6.32 eV, where ε is −1.1 + 5.0i across c and 0.72 + 6.3i along c."]}, "run_times": {"this_property": ["r²SCAN single point with independent-particle optics (5 atoms, 588 k-points, 294-point k-mesh for the optics, 74 bands, k·p interpolation between the k-points): 40 s on 4 vCPUs (Intel Xeon)."]}}